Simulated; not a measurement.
{"formula": "La2MnPt4Sb3", "space_group": "P-4m2", "property": "magnetic ground state among collinear orders", "method": {"name": "r²SCAN", "program": "dft", "known_error": "On metals of V to Ni other than oxides and halides in our tests, it told rightly whether a magnet has a net moment or is an antiferromagnet in 82 of 96, made strong magnets' net moments 14% too large on average, and gave moments to 13 of 22 that have no magnetic order. Its competing phases and elements may have used any of our builds. Put on one zero, their energies agreed within 0.13 meV per atom in nine of ten, but about one magnetic run in fifty ended in another state."}, "notes": ["The moments are spins alone, and a site's is that within a sphere whose radius is about 0.4 of its atom's shortest bond.", "The values with spin–orbit coupling rest on a further run, with no atom moved and the spins started along c. All the others leave it out.", "Plain r²SCAN's moments in the antiferromagnetic metals that we tested were about right where the measured ones are large, but 1 to 2 μB too high where those are about 2 μB or less. Plain r²SCAN also gives moments, small or large, to many metals that have no magnetic order."], "caution": "Some of these results are doubtful; see the notes after them.", "structure": {"cell": {"a": 4.564, "c": 10.621}, "sites": [["La", "2g", 0, 0.5, 0.2596], ["Mn", "1a", 0, 0, 0], ["Pt", "1c", 0.5, 0.5, 0.5], ["Pt", "1d", 0, 0, 0.5], ["Pt", "2g", 0, 0.5, 0.8771], ["Sb", "1b", 0.5, 0.5, 0], ["Sb", "2g", 0, 0.5, 0.6324]], "relaxed_in": "r²SCAN", "starting_structure": "a calculated one from the Alexandria database"}, "values": {"magnetic_order": "antiferromagnetic", "kind_of_order_is_decided_in_this_method": true, "net_moment_μB_per_formula_unit": 0.0, "site_moments_μB": {"Mn": [4.1, -4.1]}, "with_spin_orbit": {"sizes_of_spin_moments_μB": {"Mn": 4.09}}, "without_it_on_the_same_k_points": {"sizes_of_spin_moments_μB": {"Mn": 4.1}}, "list_of_orders": [{"order": "spins opposed in all of the Mn–Mn pairs at 4.54 Å and half at 10.72 Å", "energy_meV_per_magnetic_atom": -66}, {"order": "the ground state's order (spins opposed in all of the Mn–Mn pairs at 4.54 Å and all at 10.72 Å)", "energy_meV_per_magnetic_atom": -64}, {"order": "spins opposed in all of the Mn–Mn pairs at 4.54 Å and none at 10.72 Å", "energy_meV_per_magnetic_atom": -58}, {"order": "spins opposed in half of the Mn–Mn pairs at 4.54 Å and all at 10.72 Å", "energy_meV_per_magnetic_atom": -39}, {"order": "parallel spins", "energy_meV_per_magnetic_atom": 0}]}, "ground_state": {"method": "r²SCAN", "program": "dft", "energy_above_hull_meV_per_atom": 67}, "notes_on_the_results": {"notes": ["By their coarse meshes of k-points, the list's energies can be several meV off.", "Spins are opposed in all of the Mn–Mn pairs at 4.56 Å and in none at 6.45 Å. The spins form alternating (111) layers, 3.1 Å apart.", "This is the lowest state found from seven collinear starts. The list's distances and energies, per Mn, are from rougher runs with fewer k-points, on the structure relaxed from parallel spins. With the two compared states relaxed and with the full k-points, this state lies 65 meV per Mn below parallel spins. The order that is lowest in the list ends 1.5 meV per Mn above this one. The list leaves out further states, from −38 up."]}}